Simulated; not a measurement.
{"formula": "Ba6Al4(B6O13)(B6O14)(BO3)2", "space_group": "P-1", "property": "a calculation that gave no result", "of": "relaxed structure and ground state", "method": {"name": "r²SCAN", "program": "ABINIT 10.8.3", "in_general": "The crystal is relaxed with density functional theory in ABINIT, a plane-wave PAW code, using r²SCAN, a meta-GGA functional, with spin. DFT starts from a learned potential's guess (PET-MAD or PET-OMat) where that lies near the starting structure, and from the starting structure too where the guess goes far. A few collinear magnetic orders are tried wherever a moment survives, and the relaxation keeps the starting symmetry unless such an order lowers it. All this is at 0 K, for perfectly ordered crystals, without zero-point energy, spin–orbit coupling, a Hubbard U or long-range dispersion forces. ABINIT's PAW files are the JTH set, which was made with PBE."}, "notes": ["Its times may leave out other runs that it had begun."], "structure": {"relaxed_in": null, "starting_structure": "a measured one from the Crystallography Open Database", "before_relaxation": {"space_group": "P-1", "cell": {"a": 7.007, "b": 13.88, "c": 14.702, "alpha": 86.48, "beta": 88.99, "gamma": 83.46}, "sites": [["Ba", "2i", 0.0414, 0.1458, 0.2423], ["Ba", "2i", 0.0496, 0.6409, 0.242], ["Ba", "2i", 0.2122, 0.9055, 0.4539], ["Ba", "2i", 0.2159, 0.408, 0.4531], ["Ba", "2i", 0.428, 0.8879, 0.175], ["Ba", "2i", 0.4365, 0.3904, 0.172], ["Al", "2i", 0.0504, 0.5927, 0.965], ["Al", "2i", 0.0606, 0.1786, 0.9574], ["Al", "2i", 0.2824, 0.6418, 0.6267], ["Al", "2i", 0.2862, 0.1408, 0.6279], ["B", "2i", 0.0008, 0.6096, 0.7693], ["B", "2i", 0.009, 0.1146, 0.7731], ["B", "2i", 0.1579, 0.671, 0.4459], ["B", "2i", 0.1603, 0.1692, 0.4467], ["B", "2i", 0.2328, 0.3674, 0.932], ["B", "2i", 0.2532, 0.8631, 0.9257], ["B", "2i", 0.4165, 0.4451, 0.6478], ["B", "2i", 0.4184, 0.1189, 0.0344], ["B", "2i", 0.4239, 0.6253, 0.0346], ["B", "2i", 0.4251, 0.9444, 0.6487], ["B", "2i", 0.4297, 0.7249, 0.3384], ["B", "2i", 0.431, 0.2268, 0.3397], ["B", "2i", 0.4791, 0.3731, 0.8033], ["B", "2i", 0.4978, 0.1275, 0.1992], ["O", "2i", 0.0455, 0.3628, 0.1416], ["O", "2i", 0.0495, 0.8474, 0.1429], ["O", "2i", 0.0704, 0.8541, 0.9475], ["O", "2i", 0.0718, 0.5944, 0.4251], ["O", "2i", 0.0781, 0.0927, 0.4229], ["O", "2i", 0.0804, 0.3062, 0.963], ["O", "2i", 0.0959, 0.9496, 0.2626], ["O", "2i", 0.1057, 0.45, 0.2699], ["O", "2i", 0.1167, 0.4602, 0.9514], ["O", "2i", 0.1481, 0.6542, 0.7271], ["O", "2i", 0.1618, 0.1524, 0.731], ["O", "2i", 0.1637, 0.197, 0.5353], ["O", "2i", 0.1713, 0.7014, 0.5326], ["O", "2i", 0.2299, 0.7291, 0.3744], ["O", "2i", 0.2335, 0.2306, 0.3796], ["O", "2i", 0.2888, 0.6241, 0.9712], ["O", "2i", 0.2939, 0.117, 0.9666], ["O", "2i", 0.2939, 0.3541, 0.84], ["O", "2i", 0.3095, 0.8564, 0.8363], ["O", "2i", 0.3438, 0.5227, 0.5926], ["O", "2i", 0.3489, 0.0215, 0.5949], ["O", "2i", 0.373, 0.1035, 0.1245], ["O", "2i", 0.3898, 0.5997, 0.1251], ["O", "2i", 0.3916, 0.869, 0.9908], ["O", "2i", 0.3989, 0.3515, 0.9935], ["O", "2i", 0.407, 0.2103, 0.2415], ["O", "2i", 0.4196, 0.7079, 0.2417], ["O", "2i", 0.4431, 0.8547, 0.616], ["O", "2i", 0.448, 0.356, 0.6131], ["O", "2i", 0.4587, 0.4586, 0.7366], ["O", "2i", 0.4843, 0.9577, 0.7363], ["O", "2i", 0.4966, 0.8169, 0.3523], ["O", "2i", 0.4998, 0.6813, 0.6508]]}}, "notes_on_the_results": {"notes": ["Our own script stopped ABINIT's run of band energies, because its log had been silent for 30 minutes. But ABINIT logs only the first k-point of such a run, so it was probably still working. That is listed as an error, though the stop was ours."]}, "run_times": {"this_calculation": ["The learned potential PET-MAD, first guess at the structure, which DFT may not use (114 atoms): 1.8 min on 4 vCPUs (AMD EPYC).", "ABINIT, r²SCAN single point (114 atoms, 4 k-points, spin-polarised, light settings): 87 min on 16 vCPUs (Intel Xeon).", "ABINIT, r²SCAN single point (114 atoms, 16 k-points): 52 min on 32 vCPUs (Intel Xeon).", "The learned potential PET-OMat, finite-difference Hessian to precondition DFT's relaxation (114 atoms): 84 s on 4 vCPUs (AMD EPYC).", "ABINIT, r²SCAN relaxation (114 atoms, 4 k-points, 5 steps): 2.8 h on 32 vCPUs (AMD EPYC).", "ABINIT, r²SCAN single point with band energies, unfinished, 2 runs (114 atoms): 75 min (8 k-points) and 98 min (16 k-points) on 32 vCPUs (AMD EPYC).", "Together these used 234 vCPU-hours."]}}